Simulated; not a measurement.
{"formula": "CsSc(SeO3)2", "space_group": "Pnma", "property": "dielectric response", "method": {"name": "r²SCAN perturbation theory, at 0 K", "program": "dft"}, "notes": ["The indices and the reflectance, at normal incidence, hold well below the gap and above the vibrations, and the polarisability is by Clausius and Mossotti's relation. A single permittivity is a mean over directions, and the single index and the reflectance follow from the mean electronic permittivity. The principal indices are listed lowest first, and the birefringence is their spread.", "Tensors have x along a and y in the plane of a and b, and a Born tensor is that of the atom at its site's listed position, with a row for each direction of the field. An element's sites are numbered in the structure's order.", "The listed frequencies are harmonic, at Γ and transverse, with each degenerate set given once. Stability away from Γ wasn't calculated.", "The remaining notes are on the crystal's structure and ground state.", "The gap in r²SCAN is typically 20 to 30% too narrow, by our tests."], "caution": "Some of these results are doubtful; see the notes after them.", "structure": {"cell": {"a": 17.629, "b": 5.629, "c": 7.015}, "sites": [["Cs", "4c", 0.1064, 0.25, 0.1299], ["Sc", "4c", 0.3705, 0.25, 0.1465], ["Se", "4c", 0.0314, 0.25, 0.6091], ["Se", "4c", 0.2505, 0.25, 0.5844], ["O", "4c", 0.315, 0.25, 0.405], ["O", "4c", 0.4348, 0.25, 0.8848], ["O", "8d", 0.0524, 0.0139, 0.7518], ["O", "8d", 0.1953, 0.0164, 0.5209]], "relaxed_in": "r²SCAN", "starting_structure": "a measured one from the Crystallography Open Database"}, "values": {"static_permittivity": null, "electronic_permittivity": 3.17, "ionic_permittivity": null, "refractive_index": 1.78, "principal_refractive_indices": [1.682, 1.81, 1.845], "birefringence": 0.163, "reflectance_below_the_gap": 0.079, "electronic_polarisability_Å3_per_formula_unit": 17.4, "static_permittivity_tensor": null, "electronic_permittivity_tensor": [[3.28, 0, 0], [0, 3.4, 0], [0, 0, 2.83]], "born_charges_e": [{"site": "Cs", "mean": 1.35, "tensor": [[1.24, 0, -0.03], [0, 1.24, 0], [-0.11, 0, 1.56]]}, {"site": "Sc", "mean": 4.41, "tensor": [[4.61, 0, -0.72], [0, 5.05, 0], [-0.37, 0, 3.58]]}, {"site": "Se1", "mean": 2.65, "tensor": [[3.0, 0, 0.82], [0, 3.45, 0], [0.5, 0, 1.51]]}, {"site": "Se2", "mean": 2.83, "tensor": [[3.19, 0, -0.55], [0, 3.32, 0], [-0.95, 0, 1.98]]}, {"site": "O1", "mean": -2.01, "tensor": [[-2.26, 0, 2.06], [0, -1.02, 0], [1.15, 0, -2.75]]}, {"site": "O2", "mean": -1.8, "tensor": [[-2.88, 0, 0.54], [0, -1.23, 0], [0.57, 0, -1.28]]}, {"site": "O3", "mean": -1.82, "tensor": [[-1.52, 0.84, -0.33], [0.67, -2.64, 0.55], [-0.03, 0.18, -1.31]]}, {"site": "O4", "mean": -1.9, "tensor": [[-1.93, -1.04, -0.05], [-1.38, -2.76, -0.05], [0.38, 0.45, -0.99]]}], "infrared_active_frequencies_cm-1": [11, 49, 56, 57, 59, 61, 73, 92, 117, 120, 125, 134, 146, 149, 169, 187, 192, 229, 253, 267, 271, 273, 280, 288, 335, 352, 367, 385, 409, 418, 426, 440, 472, 518, 519, 696, 698, 716, 724, 797, 804, 809, 850, 872, 886], "permittivity_that_each_adds": null, "other_optical_frequencies_cm-1": [24, 27, 42, 43, 45, 48, 52, 56, 59, 60, 62, 66, 69, 82, 83, 97, 99, 102, 107, 112, 113, 115, 127, 129, 135, 146, 154, 166, 180, 201, 219, 219, 234, 234, 237, 258, 264, 268, 271, 282, 285, 288, 309, 335, 354, 361, 375, 378, 379, 389, 389, 402, 405, 408, 440, 473, 531, 533, 697, 704, 705, 713, 716, 719, 719, 720, 732, 809, 811, 857, 880, 885], "highest_polar_longitudinal_frequency_cm-1": 893}, "ground_state": {"method": "r²SCAN", "program": "dft", "energy_above_hull_meV_per_atom": 0, "magnetic_order": "none"}, "notes_on_the_results": {"notes": ["The static permittivity is too unsure to count as a result. A polar vibration, at 11 cm⁻¹, is too near zero to tell whether the crystal would distort, since for such a vibration a real frequency under 23 cm⁻¹ can't be told from an imaginary one. As calculated, the static permittivity would be 20.2 along a, 11.5 along b and 6.39 along c, with a mean of 12.7. The polar vibrations' mean frequency, weighted by what each adds and taken over inverse squares, is only roughly 18 cm⁻¹.", "The lowest optical vibration's kinetic energy is 41% O, 25% Cs, 22% Se and 12% Sc, and the highest one's 92% O.", "The structure's symmetry forbids piezoelectricity."], "on_the_method": {"known_error": "In our tests against measurements, in r²SCAN, electronic permittivities under 5, in transition metals' compounds, were typically 10% off (4 crystals)."}}, "run_times": {"this_property": ["r²SCAN DFPT Γ-point phonons, permittivity and Born charges with their ground state (40 atoms, 16 k-points, further k-points of its own for the field's response): 8 s on one H100 GPU."]}}